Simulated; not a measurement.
{"formula": "Cs3Sr2CaCl9", "space_group": "P-3m1", "property": "spin–orbit splittings at the band edges", "method": {"name": "r²SCAN with spin–orbit coupling", "program": "dft", "known_error": "In our tests on 11 semiconductors with no atom heavier than tellurium, r²SCAN's split-off energies were typically 5% under the measured ones (in Carrier and Wei, arXiv:cond-mat/0403409), while its gaps are usually too narrow, and its spin splittings have had only one test against measurement (Sakano et al., arXiv:1205.3005)."}, "notes": ["The bands, and so the gap, were made self-consistent with spin–orbit coupling, with no atom moved.", "The crystal has an inversion, which with time reversal keeps every level twofold, so no band's spins are split.", "The remaining notes are on the crystal's structure and ground state.", "The gap of a halide in r²SCAN+rVV10 is typically 25 to 35% too narrow, by our tests."], "structure": {"cell": {"a": 7.825, "c": 9.592}, "sites": [["Cs", "1a", 0, 0, 0], ["Cs", "2d", "1/3", "2/3", 0.3335], ["Sr", "2d", "1/3", "2/3", 0.8263], ["Ca", "1b", 0, 0, 0.5], ["Cl", "3e", 0.5, 0, 0], ["Cl", "6i", 0.162, 0.838, 0.6606]], "relaxed_in": "r²SCAN+rVV10", "starting_structure": "a calculated one from the Alexandria database"}, "values": {"r²SCAN_gap_without_the_coupling_eV": 5.95, "r²SCAN_gap_with_the_coupling_eV": 5.93, "valence_top_at": "A", "conduction_bottom_at": "Γ", "valence_spin_splitting_meV": 0, "valence_spin_splitting_coefficient_α_eV_Å": 0, "conduction_spin_splitting_meV": 0, "conduction_spin_splitting_coefficient_α_eV_Å": 0}, "ground_state": {"method": "r²SCAN+rVV10", "program": "dft", "energy_above_hull_meV_per_atom": 24, "magnetic_order": "none"}, "notes_on_the_results": {"notes": ["Without the coupling, the valence edge at A has three levels within 1.0 meV. With it, the second pair of levels there lies under 1 meV lower than the first, and the third 62 meV lower. The closest fit to one threefold level has a split-off energy of 62 meV. That doesn't count as a value, since without the coupling another level lies only 285 meV beyond them, and may be among those pairs.", "Without the coupling, the conduction edge isn't a threefold level that lies clear of the other bands, so it gets no split-off energy."]}, "run_times": {"this_property": ["r²SCAN single point, 2 runs (15 atoms): 8 s (18 k-points) and 10 s (100 k-points) on 4 vCPUs.", "r²SCAN single point with band energies, 2 runs (15 atoms, 18 k-points): 7 s (bands at 31 k-points) and 17 s (bands at 44 k-points) on 16 vCPUs (Intel Xeon).", "r²SCAN+SOC single point with band energies (15 atoms, 18 k-points, with a search for the band edges over many further k-points): 12 s on 16 vCPUs (AMD EPYC).", "Together these used 11 vCPU-minutes."]}}